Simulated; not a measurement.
{"material": "amorphous Ge₂₃Sb₂₃Ga₁₃Se₄₁", "nominal_atomic_percent": {"Ga": 13.0, "Ge": 23.0, "Sb": 23.0, "Se": 41.0}, "how_its_cells_were_made": "A learned potential (a NEP) cooled 6 melts of about 100 atoms (starting temperature 1200 K) at 0.7 K/ps, under 0.3 GPa, and another, PET-MAD, annealed them. VASP, in r²SCAN+rVV10 without spin, then relaxed each glass's atoms and volume at 0 K. The melts were cooled under a load, which was chosen to bring six trial glasses near their measured densities. So fast a quench leaves more disorder than a real glass has, and the composition may really crystallise or unmix.", "cell": "Number 2 of 6. One cell's values scatter about the glass's.", "atoms_in_the_cell": {"Ga": 13, "Ge": 23, "Sb": 23, "Se": 41}, "structure": {"method": "A learned potential's quench, last relaxed in r²SCAN+rVV10 by our DFT code.", "cubic_cell_side_angstrom": 14.159, "positions_angstrom": {"Ga": [[4.48, 3.43, 13.39], [11.05, 3.0, 12.66], [9.9, 5.89, 0.32], [12.74, 10.45, 12.75], [1.42, 6.14, 4.09], [11.24, 7.83, 6.61], [11.51, 13.67, 4.72], [8.43, 5.14, 11.0], [8.95, 9.73, 13.67], [6.23, 7.06, 13.37], [11.34, 3.32, 2.79], [12.68, 0.02, 10.72], [8.6, 1.24, 3.22]], "Ge": [[1.33, 13.2, 9.17], [13.86, 10.04, 6.99], [12.21, 6.28, 11.41], [4.8, 10.42, 5.08], [5.22, 13.4, 2.8], [13.55, 12.36, 7.89], [4.12, 1.34, 7.86], [13.61, 3.79, 3.5], [5.13, 1.68, 2.49], [6.54, 10.38, 6.78], [4.29, 6.94, 7.12], [1.44, 11.93, 11.29], [13.65, 8.1, 10.33], [5.64, 12.02, 8.46], [3.46, 13.19, 7.74], [8.94, 10.57, 6.08], [10.04, 0.44, 1.23], [3.03, 2.9, 2.62], [4.32, 4.66, 6.07], [9.13, 11.69, 2.72], [10.6, 4.59, 8.67], [0.31, 4.52, 13.9], [3.16, 8.8, 5.89]], "Sb": [[8.98, 13.52, 13.13], [1.43, 11.96, 3.4], [3.05, 7.06, 0.55], [6.74, 7.88, 7.81], [9.13, 9.19, 3.81], [5.29, 12.02, 12.38], [12.84, 10.55, 4.57], [2.44, 4.47, 9.83], [11.77, 8.05, 4.01], [6.83, 3.7, 6.0], [11.58, 12.67, 2.26], [3.75, 11.5, 1.53], [9.49, 11.71, 10.83], [2.4, 3.22, 7.2], [1.15, 1.76, 4.09], [3.65, 12.82, 5.03], [6.56, 0.36, 11.54], [1.79, 9.2, 11.49], [7.04, 3.37, 3.13], [7.75, 6.64, 5.44], [7.78, 13.5, 9.16], [7.53, 13.19, 4.28], [5.06, 3.68, 10.78]], "Se": [[8.92, 4.08, 13.15], [6.05, 1.11, 6.56], [8.16, 7.65, 0.58], [1.0, 0.06, 2.13], [11.59, 13.18, 8.85], [2.93, 13.11, 12.76], [2.03, 10.14, 7.56], [12.02, 6.71, 13.72], [0.5, 1.16, 9.96], [0.15, 5.65, 2.06], [10.55, 1.07, 11.36], [6.4, 6.42, 11.1], [2.3, 2.91, 0.31], [8.47, 3.54, 9.27], [13.44, 7.72, 7.83], [10.0, 9.46, 7.87], [2.89, 6.89, 9.06], [1.81, 6.08, 12.66], [11.83, 2.06, 0.66], [13.61, 12.77, 12.55], [10.17, 6.68, 10.18], [9.7, 12.87, 6.22], [4.74, 10.68, 10.23], [12.71, 3.96, 11.19], [10.01, 5.71, 6.39], [4.55, 8.79, 13.51], [13.69, 13.69, 5.87], [10.52, 1.88, 4.62], [4.16, 1.19, 10.27], [5.82, 1.65, 0.18], [5.15, 5.39, 0.63], [9.97, 5.23, 2.61], [1.67, 8.49, 4.08], [7.78, 11.61, 0.7], [3.64, 5.14, 3.72], [11.13, 10.11, 0.28], [13.97, 5.08, 5.5], [12.1, 9.85, 10.55], [0.54, 9.4, 13.72], [5.26, 9.77, 2.86], [7.92, 9.81, 11.55]]}}, "density": {"method": "The volume that VASP's r²SCAN+rVV10 gave after the learned potential's quench.", "known_error": "It was about 4% under the measured density in 32 chalcogenide glasses and films.", "g_per_cm3": 5.04}, "thermal_conductivity": {"method": "Calculated by the harmonic theory of Allen and Feldman, in r²SCAN+rVV10 without spin, by our plane-wave PAW DFT code. That relaxed the cell's atoms again at its volume, to 0.003 eV/Å, and found its force constants by perturbation theory, at 420 eV and Γ. They were interpolated to 4×4×4 wavevectors. The long-ranged forces of the Born charges are left out in this cell, where the filled and empty levels at that k-point, which may be a defect's, lie within 0.5 eV, and the levels there are smeared by 0.05 eV. A mode's diffusivity sums its couplings to the others by the heat flux, and we gave that sum's delta function a Gaussian's standard deviation of 0.42 meV, which is four spacings of the lower half of the modes. The modes have Bose–Einstein statistics, and the structure is frozen at every temperature. Anharmonicity, the long free paths of sound waves, any electrons' heat and a film's interfaces are left out.", "known_error": "It usually reads low, and it failed its check on changes. For about 35 chalcogenide glasses and films at room temperature, it gave a median of about 0.75 of the measured value, and 0.6 to 1.15 for eight in ten. Most bulk selenides read about 0.7, as did Ge₂Sb₂Te₅, the best-measured film, while one laboratory's films and two Te-rich glasses mostly read high. It followed the changes among bulk Ge–Ga–Se glasses, but among like tellurides it did worse than assuming none. Other temperatures are unchecked, and many such glasses soften or crystallise below 600 K.", "at_300_k_w_per_m_k": 0.168, "along_x_y_and_z_at_300_k_w_per_m_k": [0.166, 0.179, 0.16], "by_temperature_w_per_m_k": {"100 K": 0.152, "150 K": 0.162, "200 K": 0.165, "250 K": 0.167, "300 K": 0.168, "400 K": 0.17, "500 K": 0.17, "600 K": 0.17}}, "run_times": ["r²SCAN+rVV10 relaxation, perturbation theory and Allen–Feldman sums in our DFT code (100 atoms): 4,347 s on 16 vCPUs (AMD EPYC)."]}